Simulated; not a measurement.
{"formula": "NbFeGe2", "space_group": "P4/nmm", "property": "magnetic moments under pressure", "method": {"name": "r²SCAN, from cells of slightly less and more volume with the shape and atoms relaxed, at 0 K", "program": "dft", "known_error": "In our tests of r²SCAN on three strongly magnetic metals, the net moment's fall with pressure was within 12% of the measured one in two of them, but three times too small in YFe₂, and in 29 crystals whose d ln m/d ln V was 1 or more, another meta-GGA found no magnetic order in half, and typically differed by a factor of two in the rest."}, "notes": ["The remaining notes are on the crystal's structure and ground state.", "r²SCAN can give a metal moments that are too large, or that the real one lacks, and can choose the wrong order."], "caution": "The crystal's structure or ground state is in some doubt; see the notes after the results.", "structure": {"origin_choice": 2, "cell": {"a": 3.641, "c": 9.23}, "sites": [["Nb", "2c", 0.25, 0.25, 0.2771], ["Fe", "2a", 0.75, 0.25, 0], ["Ge", "2b", 0.75, 0.25, 0.5], ["Ge", "2c", 0.25, 0.25, 0.8142]], "relaxed_in": "r²SCAN", "starting_structure": "a calculated one from the Alexandria database"}, "values": {"log_moment_slope_with_log_volume": 0.44, "hydrostatic_bulk_modulus_GPa": 154}, "ground_state": {"method": "r²SCAN", "program": "dft", "energy_above_hull_meV_per_atom": 0, "magnetic_order": "antiferromagnetic", "kind_of_order_is_decided_in_this_method": false}, "notes_on_the_results": {"notes": ["With 2% less and more volume (steps of 0.02 in ln V), and the shape and atoms relaxed, in the same magnetic order, the pressure changes by +3.22 and −2.94 GPa, which is a bulk modulus of 154 GPa. Each 1% of volume changes a by 0.29% and c by 0.41%.", "The integral of the spin density's size, which is 0.81 μB per atom, changes by −0.89% when squeezed and by +0.87% when stretched, so d ln m/d ln V is 0.44.", "The remaining notes are on the crystal's structure and ground state.", "The magnetic order is undecided, since the lowest states are too close to rank with confidence."]}, "run_times": {"this_property": ["r²SCAN relaxation in a fixed cell, 5 runs (16 atoms, 392 k-points, spin-polarised): from 22 s (1 step) to 40 s (3 steps) on 16 vCPUs (AMD EPYC), summing to 2.8 min."]}}